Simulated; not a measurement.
{"formula": "Pd7ZnSb2Te2", "space_group": "I4/mmm", "property": "Bader charges", "method": {"name": "r²SCAN, with Bader's analysis of the density", "program": "our DFT code", "known_error": "In our tests on over 100 crystals, our DFT code's and VASP's mean charges of an element differed by 0.01 e in the median, and by about 0.3 e at most, in perchlorates, where our DFT code's match a calculation with all the electrons."}, "notes": ["Sites are numbered by element in the order of the structure's list, and are given only where an element's atoms differ by 0.05 e or more.", "A Bader charge is not an oxidation state: in a salt it's usually smaller, and in an alloy it also counts how the atoms share the space.", "Our own script averages the atoms' charges, and gives any maximum of the density on a bond between two like atoms of a non-metal or metalloid to those atoms.", "Electrons between the atoms, as in an electride, count as an atom's unless the density has a maximum there.", "The values leave out spin–orbit coupling."], "structure": {"cell": {"a": 3.966, "c": 30.572}, "sites": [["Pd", "2a", 0, 0, 0], ["Pd", "4e", 0, 0, 0.203], ["Pd", "8g", 0, 0.5, 0.0621], ["Zn", "2b", 0, 0, 0.5], ["Sb", "4e", 0, 0, 0.1176], ["Te", "4e", 0, 0, 0.2914]], "relaxed_in": "r²SCAN", "starting_structure": "a calculated one from the Alexandria database"}, "values": {"mean_charges_e": {"Pd": -0.25, "Zn": 0.54, "Sb": 0.55, "Te": 0.07}, "charges_of_unlike_sites_e": {"Pd1": -0.26, "Pd2": -0.18, "Pd3": -0.29}, "mean_basin_volumes_Å3": {"Pd": 17.8, "Zn": 11.6, "Sb": 24.8, "Te": 27.3}}, "ground_state": {"method": "r²SCAN", "program": "our DFT code", "energy_above_hull_meV_per_atom": 95, "magnetic_order": "none"}, "run_times": {"this_property": ["Our DFT code, r²SCAN single point with Bader charges (12 atoms, 400 k-points): 46 s on 4 vCPUs (Intel Xeon)."]}}